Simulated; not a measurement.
{"formula": "Ag2CuSbS4", "space_group": "I-42m", "property": "quasiparticle band gap", "method": {"name": "G₀W₀ from HSE06 with the DFT code's correction for the incomplete basis, without phonons or spin–orbit coupling", "program": "The DFT code, with the basis correction from", "known_error": "In our tests on 40 compounds of Cu, G₀W₀ from HSE06 with the basis correction and the self-energy's diagonal alone missed 27 measured band gaps by 0.2 eV on average (by 5% in the median) and by 0.9 at worst, and was too wide in 20 and too narrow in 7. It lay from 0.15 eV above to 0.96 eV above the 13 measured optical gaps, which excitons can lower, and differed from them by 14% in the median. Spin–orbit coupling was included in 1 of those tests."}, "notes": ["Spin–orbit coupling on Sb can narrow the gap by tenths of an eV or more where its p or d states form a band edge, above all a degenerate one.", "The remaining notes are on the crystal's structure and ground state.", "r²SCAN puts Cu's and Ag's filled d levels too high, so such a compound's gap is typically 0.6 to 1.1 eV too narrow, and can close."], "values": {"band_gap_eV": 0.99, "gap_type": "direct", "valence_top_at": "Γ", "conduction_bottom_at": "Γ", "least_direct_gap_eV": 0.99, "numerical_error_eV": 0.25, "quasiparticle_weight_at_valence_top": 0.73, "quasiparticle_weight_at_conduction_bottom": 0.76, "gap_between_the_same_states_in_HSE06_eV": 0.69, "gap_between_the_same_states_with_bare_exchange_eV": 6.6, "band_gap_with_spin_orbit_eV": null}, "structure": {"cell": {"a": 5.452, "c": 12.05}, "sites": [["Ag", "4d", 0, 0.5, 0.25], ["Cu", "2a", 0, 0, 0], ["Sb", "2b", 0, 0, 0.5], ["S", "8i", 0.2422, 0.2422, 0.1125]], "relaxed_in": "r²SCAN", "starting_structure": "a calculated one from the Alexandria database"}, "ground_state": {"method": "r²SCAN", "program": "dft", "energy_above_hull_meV_per_atom": 33, "band_gap_eV": 0.0, "band_gap_with_spin_orbit_eV": 0.0, "magnetic_order": "none"}, "notes_on_the_results": {"notes": ["On 75 k-points, with the screening and the empty bands cut off at 100 eV, G₀W₀'s gap is an unconverged 0.68 eV between the final edge states. Extrapolating the mesh, from 32 and 75 points, changes that by +0.05 eV. The DFT code's own correction for the incomplete basis, taken from two further runs on that finer mesh, one without it and one with it and with the program's own choice of bands and screening cutoff, changes it by +0.26 eV. The numerical error is about ±0.25 eV, mostly from the basis. The basis's share of that error isn't measured for this crystal, but is taken as 40% of the correction, and at least 0.25 eV.", "The compact d levels of Ag and Cu converge very slowly with the basis in GW, so where they form a band edge, the gap rests on the DFT code's correction for that basis, and may be off by a few tenths of an eV.", "The gap with spin–orbit coupling isn't given. The coupling's effect is taken from r²SCAN's band edges, and without a hybrid the crystal has hardly any gap.", "As is usual, this G₀W₀ takes only the self-energy's diagonal, and linearises the quasiparticle equation. The weights Z are from the runs without the basis correction.", "The DFT code gives the quasiparticle levels and their correction for the basis, and our own scripts extrapolate them in k-points and interpolate them onto a denser mesh of k-points."]}, "run_times": {"this_property": ["G₀W₀@HSE06 quasiparticle energies with their ground state (8 atoms, 32 k-points, 455 bands, 100 eV screening cutoff): 76 s on 4 vCPUs (AMD EPYC).", "G₀W₀@HSE06 quasiparticle energies with their ground state (8 atoms, 75 k-points, 455 bands, 100 eV screening cutoff): 44 s on 16 vCPUs (AMD EPYC).", "r²SCAN single point with band energies (8 atoms, 245 k-points, bands at 11 k-points): 13 s on 4 vCPUs (AMD EPYC).", "G₀W₀@HSE06 quasiparticle energies without the basis correction, with their ground state (8 atoms, 75 k-points, 455 bands, 100 eV screening cutoff): 94 s on 4 vCPUs (Intel Xeon).", "G₀W₀@HSE06 quasiparticle energies with the basis correction, with their ground state (8 atoms, 75 k-points, 283 bands, 100 eV screening cutoff): 1.8 min on 4 vCPUs (Intel Xeon).", "Together these used 31 vCPU-minutes."]}}